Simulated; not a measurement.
{"formula": "KAlF4", "space_group": "P2_1/m", "property": "refractive index and optical absorption", "method": {"name": "r²SCAN by independent particles, moved to HSE06's gap, without excitons, local fields, phonons or spin–orbit coupling", "program": "dft", "known_error": "In our tests on 54 crystals with direct gaps over 1.2 eV, it missed the refractive index measured below the gap by 3% on average, while Abbe numbers were about a quarter too high, and absorption near the edge was often only half the measured."}, "notes": ["The onsets rest on HSE06's gap, which is too narrow in such halides, and leave out excitons, which lower a real edge and so take back part of that error. In our tests on five, that gap lay from 1.5 eV under the measured edge of absorption to 0.3 above it.", "The remaining notes are on the crystal's structure and ground state.", "The gap of a halide in r²SCAN is typically 25 to 35% too narrow, by our tests."], "values": {"refractive_index_at_long_wavelengths": 1.37, "electronic_permittivity": 1.87, "refractive_index_at_589_nm": 1.37, "birefringence_at_long_wavelengths": 0.002, "birefringence_at_589_nm": 0.002, "abbe_number": 140, "onset_of_direct_absorption_at_1_per_μm_eV": 9.81, "onset_above_band_gap_eV": 0.39, "onset_of_direct_absorption_at_10_per_μm_eV": 10.56, "direct_absorption_at_589_nm_per_μm": 0, "efficiency_of_an_ideal_solar_cell_0.5_μm_thick_by_direct_absorption_percent": 0.0}, "structure": {"cell": {"a": 6.411, "b": 7.239, "c": 7.344, "beta": 106.63}, "sites": [["K", "2e", 0.4458, 0.25, 0.3619], ["K", "2e", 0.4629, 0.25, 0.8643], ["Al", "2a", 0, 0, 0], ["Al", "2c", 0, 0, 0.5], ["F", "2e", 0.9471, 0.25, 0.9624], ["F", "2e", 0.9549, 0.25, 0.5138], ["F", "4f", 0.0052, 0.0266, 0.2513], ["F", "4f", 0.2841, 0.0333, 0.5768], ["F", "4f", 0.2822, 0.039, 0.064]], "relaxed_in": "r²SCAN", "starting_structure": "a measured one from the Crystallography Open Database"}, "ground_state": {"method": "r²SCAN", "program": "dft", "energy_above_hull_meV_per_atom": 0, "magnetic_order": "none"}, "notes_on_the_results": {"notes": ["Every transition is moved up by 1.40 eV, which makes the least direct gap 9.42 eV, as in HSE06. That is also its band gap, to within 0.02 eV.", "The transition across r²SCAN's least direct gap, at Γ, is forbidden or nearly so: its Kane energy 2|p|²/m is under 0.01 eV. The first transition at that point whose mean Kane energy is 1 eV or more lies 0.30 eV higher.", "Direct absorption that is under 1 per μm, but can still matter in a thick piece, begins at the least direct gap of 9.42 eV.", "Some polarisation reaches 1 per μm at 9.73 eV, and at 10.16 eV all of them do, a spread of 0.43 eV. The first polarisation lies along b and the last perpendicular to the bc plane, 90° apart.", "Up to 16 eV, the mean ε₂, smoothed, has a peak of 1.3 at 14.8 eV."]}, "run_times": {"this_property": ["HSE06 single point with band energies (24 atoms, 20 k-points, bands at 7 k-points): 27 s on 16 vCPUs (AMD EPYC).", "r²SCAN single point with independent-particle optics, 2 runs (24 atoms, 60 k-points): 22 s (1 k-point for the optics, 58 empty bands) and 10 min (86 empty bands) on 4 vCPUs (AMD EPYC).", "Together these used 50 vCPU-minutes."]}}